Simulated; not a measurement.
{"formula": "Sr3ScNb2O9", "space_group": "P-3m1", "property": "relaxed structure and formation energy", "method": {"name": "r²SCAN", "program": "dft", "known_error": "On oxides and halides in our tests, it missed measured formation enthalpies by 0.07 eV per atom and volumes by 1% on average. Its competing phases and elements may have used any of our builds. Put on one zero, their energies agreed within 0.13 meV per atom in nine of ten, but about one magnetic run in fifty ended in another state."}, "notes": ["A learned potential took the relaxation's first steps, and DFT finished it. No distortion of lower symmetry was looked for, except any that an order of spins or orbitals brings, so the crystal may be unstable against one.", "The hull is built from a list of measured and predicted phases of these elements, in the same method. Most of those were relaxed by a learned potential and then loosely by DFT, which in a few left the potential's cell as it was.", "In our tests the cohesive energies of 22 transition metals missed by 0.4 eV per atom on average, and a compound carries its elements' errors in proportion.", "The states at the Fermi level are averaged over about 0.1 eV.", "A label such as Sr1 counts that element's sites, in the structure's order.", "The formation energy is relative to fcc Sr (ferromagnetic in r²SCAN, unlike the real metal; the moments lower that metal by about 8 meV per Sr atom), hcp Sc (ferromagnetic in r²SCAN, unlike the real metal; the moments lower that metal by about 40 meV per Sc atom), bcc Nb and O₂ molecules.", "Our list of phases has no other structure of this formula, so none was compared."], "structure": {"cell": {"a": 5.721, "c": 7.002}, "sites": [["Sr", "1a", 0, 0, 0], ["Sr", "2d", "1/3", "2/3", 0.3381], ["Sc", "1b", 0, 0, 0.5], ["Nb", "2d", "1/3", "2/3", 0.8308], ["O", "3e", 0.5, 0, 0], ["O", "6i", 0.1699, 0.8301, 0.6719]], "relaxed_in": "r²SCAN", "before_relaxation": {"source": "a calculated one from the Alexandria database", "space_group": "P-3m1", "cell": {"a": 5.79, "c": 7.087}, "sites": [["Sr", "1a", 0, 0, 0], ["Sr", "2d", "1/3", "2/3", 0.3378], ["Sc", "1b", 0, 0, 0.5], ["Nb", "2d", "1/3", "2/3", 0.8302], ["O", "3e", 0.5, 0, 0], ["O", "6i", 0.1692, 0.8308, 0.6711]]}}, "values": {"formation_energy_eV_per_atom": -3.292, "energy_above_hull_meV_per_atom": 21, "cohesive_energy_eV_per_atom": 6.48, "band_gap_eV": 0.0, "states_at_fermi_level_per_eV_per_atom": 0.23, "unenhanced_sommerfeld_coefficient_mJ_per_K2_per_mol_of_atoms": 0.53, "density_g_per_cm3": 5.34, "volume_Å3_per_atom": 13.23, "magnetic_order": "none", "dimensions_of_bonding": 3, "is_polar": false, "nearest_neighbours_Å": {"Nb–O": 1.97, "Sc–O": 2.07, "Sr–O": 2.84}, "neighbours": {"Sr1": "12 O (6 at 2.85 and 6 at 2.86 Å) [SrO₁₂ cuboctahedron]", "Sr2": "12 O (3 at 2.84, 6 at 2.86 and 3 at 2.89 Å) [SrO₁₂ cuboctahedron]", "Sc": "6 O at 2.07 Å [ScO₆ octahedron]", "Nb": "6 O (3 at 1.97 and 3 at 2.03 Å) [NbO₆ octahedron]", "O1": "2 Nb at 2.03 Å (180° apart) and 4 Sr (2 at 2.86 and 2 at 2.89 Å)", "O2": "1 Nb at 1.97 Å, 1 Sc at 2.07 Å (Nb–O–Sc 179°) and 4 Sr (1 at 2.84, 1 at 2.85 and 2 at 2.86 Å)"}, "shortest_distances_of_other_pairs_Å": {"Sr–Nb": 3.45, "Sr–Sc": 3.49}, "lowest_mixture_of_other_formulas": [{"formula": "Sr2ScNbO6", "space_group": "P2_1/c", "share_of_atoms": 0.667, "formation_energy_eV_per_atom": -3.422, "structure_is_from": "the Materials Project"}, {"formula": "SrNbO3", "space_group": "Pnma", "share_of_atoms": 0.333, "formation_energy_eV_per_atom": -3.095, "structure_is_from": "the Materials Project"}], "energy_above_that_mixture_meV_per_atom": 21}, "notes_on_the_results": {"notes": ["Through its 12 O, Sr1 shares faces with 6 Sr, 2 Sc and 6 Nb, and corners with 12 Sr. Through its 12 O, Sr2 shares faces with 6 Sr, 3 Sc and 5 Nb, and corners with 12 Sr. Through its 6 O, Sc shares faces with 8 Sr, and corners with 6 Nb. Through its 6 O, Nb shares faces with 8 Sr, and corners with 3 Sc and 3 Nb (Nb–O–Nb 180°).", "No lower state came from starting with parallel or opposed spins.", "Its Fermi level lies about 0.5 eV above a gap of about 3.1 eV, with 1 electron between them for every 15 atoms."]}, "run_times": {"relaxation_and_ground_state": ["The learned potential PET-MAD, first guess at the structure, which DFT may not use (15 atoms): 16 s on 4 vCPUs (AMD EPYC).", "r²SCAN single point, 5 runs (15 atoms): from 6 s (144 k-points, light settings) to 18 s (144 k-points, spin-polarised, light settings) on 4 vCPUs (AMD EPYC), summing to 59 s.", "r²SCAN single point, 5 runs: from 8 s (15 atoms, 525 k-points) to 20 s (30 atoms, 72 k-points, spin-polarised, light settings) on 16 vCPUs (AMD EPYC), summing to 72 s.", "r²SCAN relaxation (15 atoms, 243 k-points, 5 steps): 7 s on 16 vCPUs (AMD EPYC).", "r²SCAN single point with band energies (15 atoms, 288 k-points, bands at 131 k-points): 14 s on 16 vCPUs (AMD EPYC).", "Together these used 30 vCPU-minutes."]}}